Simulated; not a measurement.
{"formula": "Th2Np2N7", "space_group": "Fd-3m", "property": "band gap", "method": {"name": "HSE06, without phonons or spin–orbit coupling", "program": "dft", "known_error": "We have no test on such magnets, and in our tests on four magnetic dioxides of actinides HSE06 missed the measured gap by 0.3 eV on average."}, "notes": ["The least direct gap is taken within one spin.", "Spin–orbit coupling, which is left out, splits the 5f bands of neptunium, and may change this gap markedly.", "HSE06 with spin–orbit coupling isn't set up here for magnets.", "The remaining notes are on the crystal's structure and ground state.", "A partly filled 5f shell has several states in r²SCAN, and a calculation can end in one that is up to 0.1 eV per atom above the lowest, with another gap and another ranking of the magnetic orders.", "The ground state's moments on neptunium are the spins alone, without the orbital moments that spin–orbit coupling brings. The real moments on neptunium, and their order, may be quite different, or they may vanish.", "r²SCAN puts the filled 5f levels of neptunium too high and the empty ones too low, so the real gap may be much wider than r²SCAN's.", "The ground state's two gaps alone don't show whether spin–orbit coupling has inverted the bands.", "r²SCAN can choose the wrong magnetic order, or give one to a crystal that really has none."], "caution": "The crystal's structure or ground state is in some doubt; see the notes after the results.", "structure": {"origin_choice": 2, "cell": {"a": 10.858}, "sites": [["Th", "16c", 0, 0, 0], ["Np", "16d", 0.5, 0.5, 0.5], ["N", "8a", 0.125, 0.125, 0.125], ["N", "48f", 0.4155, 0.125, 0.125]], "relaxed_in": "r²SCAN", "starting_structure": "a calculated one from the Alexandria database"}, "values": {"band_gap_eV": 1.49, "gap_type": "between opposite spins", "valence_top_at": "X", "conduction_bottom_at": "Γ", "least_direct_gap_eV": 1.8, "least_direct_gap_at": "X", "band_gap_with_spin_orbit_eV": null}, "ground_state": {"method": "r²SCAN", "program": "dft", "energy_above_hull_meV_per_atom": 0, "band_gap_eV": 0.56, "band_gap_with_spin_orbit_eV": 0.35, "magnetic_order": "ferromagnetic"}, "notes_on_the_results": {"notes": ["The valence top is in the minority spin, and the conduction bottom in the other.", "The remaining notes are on the crystal's structure and ground state.", "In its magnetic order, a distortion strains the crystal by up to 0.5% and shifts atoms by up to 0.04 Å, which is averaged out in the structure that is given."]}, "run_times": {"this_property": ["HSE06 single point with band energies, 2 runs (22 atoms, 3×3×3 k-mesh, bands at 6 k-points, spin-polarised): 7.0 to 8.8 min each on 16 vCPUs (Intel Xeon).", "PBEsol+U single point, 7 runs (22 atoms, 2×2×2 k-mesh, spin-polarised): 16 to 33 s each on 4 vCPUs, summing to 2.9 min.", "PBEsol+U search for the lowest filling of the orbitals (22 atoms, 2×2×2 k-mesh, spin-polarised, light settings): 99 s on 4 vCPUs (Intel Xeon).", "Together these used 4.5 vCPU-hours."]}}